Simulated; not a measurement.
{"formula": "NbRuRhIr", "space_group": "Pmmm", "property": "Mössbauer parameters", "of": {"nucleus": "99Ru"}, "method": {"name": "r²SCAN", "program": "dft", "known_error": "In our tests its isomer shifts missed 11 measured ones by 0.06 mm/s on average, of a range of 1.9."}, "notes": ["The parameters are for atoms at rest. Velocities are for the γ ray of 89.4 keV. The coupling is eQVzz, for the excited level's tabulated quadrupole moment Q of +231 mb (Stone, IAEA, INDC(NDS)-0833, 2021).", "The isomer shift is against Ru metal, from the density at the nucleus by a straight line that is fitted to the measured shifts of 11 sites. Four of those are complex ions, which we calculated in salts of our own choice. We haven't compared this nucleus's calculated couplings with measured ones.", "Spin–orbit coupling is left out, which can move the gradients at and beside Ir. In our tests it moved some heavy elements' by next to nothing, and Bi's in Bi₂Se₃ by over half."], "structure": {"cell": {"a": 3.871, "b": 3.864, "c": 3.898}, "sites": [["Nb", "1a", 0, 0, 0], ["Ru", "1f", 0.5, 0.5, 0], ["Rh", "1g", 0, 0.5, 0.5], ["Ir", "1d", 0.5, 0, 0.5]], "relaxed_in": "r²SCAN", "starting_structure": "a calculated one from the Alexandria database"}, "values": {"sites": {"Ru": {"isomer_shift_mm_per_s": -0.07, "quadrupole_coupling_mm_per_s": -0.12, "Vzz_1e21_V_per_m2": -1.61, "asymmetry": 0.55, "Vzz_axis": "along c"}}}, "ground_state": {"method": "r²SCAN", "program": "dft", "energy_above_hull_meV_per_atom": 3, "magnetic_order": "none"}, "notes_on_the_results": {"notes": ["By Löwdin's projections, Ru's d orbitals hold 7.28 electrons, and dxy + dx²−y² − (dxz + dyz)/2 − dz² is +0.08, with z along the axis of Vzz. These counts move charge from anions to cations, so they compare only between sites with like neighbours, and to about 0.03 electron. A positive imbalance makes Vzz more positive, but uneven p orbitals, which aren't counted, often outweigh it."]}, "run_times": {"this_property": ["r²SCAN single point with electric field gradients, 2 runs (4 atoms): 13 s (6,750 k-points) and 30 s (17,424 k-points) on 16 vCPUs (AMD EPYC).", "r²SCAN single point (4 atoms, 3,456 k-points): 34 s on 4 vCPUs (AMD EPYC).", "Together these used 14 vCPU-minutes."]}}